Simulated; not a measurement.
{"fragment": "SiCl3", "formula": "SiCl3", "covered_by": "F*, 20 in the cell, or 14.8 a nm²", "face": "Mo₃Si(110)", "about": "Part of a network of reactions for the thermal atomic layer deposition of Mo3Si on itself. The slab was cut from the crystal at rev-vdW-DF2's lattice (a = 4.891 Å), and is 6.7 Å thick, with its lowest 44% of atoms held and Si outermost. In rev-vdW-DF2 it had the lowest surface energy of 15 endings of 5 low-index faces that aren't polar, each in its smallest cell, at chemical potentials midway between those of the film's equilibria with its two neighbouring solids. In rev-vdW-DF2's tests of this slab with Cl, CO and an adatom, a finer k-mesh than the energies' moved an energy of adsorption by up to 0.008 eV (0.5%), a wider cell (where the site was the same) by 0.005 eV (0.3%), and more held layers by 0.05 eV (3.1%), where the percentages are of those energies' mean size.", "method": "Plane-wave PAW DFT in our DFT code. rev-vdW-DF2 made the structures and vibrations, from starts that learned potentials proposed, and r²SCAN+rVV10, optB88-vdW and RPBE are single points on those structures. optB88-vdW is close kin to rev-vdW-DF2, so their agreement shows little. RPBE has no dispersion, so it binds large fragments too weakly, to the slab and to each other. A star marks what is adsorbed. Energies are electronic, with no zero-point energy unless they say so. PET-MAD ran with D3 dispersion. The slab is Mo48Si24, with its lowest 32 atoms held, in a cell of 1.35 nm² by 25 Å, with a dipole correction. Its k-mesh is 2×2 shifted for structures and 3×3 shifted for energies, which are extrapolated from a Gaussian smearing of 0.2 eV. Each energy had a search for lower electronic states. rev-vdW-DF2's also tested for a magnet, and the other methods have spin only where it found one. In a bond or a structure the slab's atoms are marked (s) and the layer's (l), and z is from the slab's highest atom under the layer alone. Atoms count as bonded within 1.22 times the sum of their covalent radii plus 0.1 Å, and hollows of different stacking aren't told apart. Wavenumbers are with the slab held still, so by the reduced mass the stretch of a bond to one of its atoms is too low, by up to about half where that atom is much the lighter. The layer is held still too, so the stretch of a heavy atom's bond to one of its light atoms can be several times too low. The layer's copies are spectators, and whatever the equation names is added to them. Every structure has that same count, which stay whole on the slab but are arranged anew, and its energy is taken against the layer alone, as its own search arranged it, which needn't be the lowest way. What is added can squeeze the spectators into the rest of a small cell, which can cost more than on a wide face at this coverage. Only a metal atom that is added, bare or in a complex, may bond to spectators, and not if one of its ligands is their like. Any other bond to one counts as another species, and so as another step. Whether such a layer would form, or last at a process's temperature, isn't tested here.", "the_layer_alone_in_rev-vdW-DF2": {"copies_by_their_bonds": {"F to 1 Mo and 1 Si": 13, "F to 1 Si": 7}, "it_rebuilds_the_face": "It moves atoms of the slab by up to about 1.2 Å."}, "known_errors": ["Against 9 binding energies of H, O and small molecules on Ru, Rh and Ir, derived from measurements, the mean absolute error was 0.33 eV (29% of the mean size) in rev-vdW-DF2, 0.49 (43%) in r²SCAN+rVV10, 0.33 (29%) in optB88-vdW and 0.29 (25%) in RPBE. In rev-vdW-DF2, all of them were too strong. RPBE's error is mostly that of NH₃ and two alkanes, which it binds too weakly or not at all. In rev-vdW-DF2, 7 differences between them of over 0.2 eV (0.61 on average) were 25% off, and 100% had the right sign. So rev-vdW-DF2 missed our pass mark (0.2 eV and 25%, with differences under 50% off and 85% right in sign). Trends between faces are barely tested. No measured case had a halogen, a precursor or a large ligand, or was on Mo or a compound.", "That check is of clean faces. Among spectators only two values were checked, water's binding among O on Ru and CO's barrier to burning among O on Rh (with 0.44 of a layer, against the measured 0.5), and the mean absolute error was 0.18 eV (20% of the mean size) in rev-vdW-DF2, 0.33 (37%) in r²SCAN+rVV10, 0.18 (21%) in optB88-vdW and 0.27 (30%) in RPBE. These are too few for a pass.", "A lower arrangement may exist. A fragment that is no step's reactant has seldom had such a start.", "Of 161 random states and tops on covered faces, a search twice as long from another seed found one lower by over 0.1 eV for 29 (18%), by 1.12 eV at most, and only a higher one for 25. It found one for 1 of the 2 that had none.", "In 14 random cases with no spin in the narrower cells, VASP's r²SCAN+rVV10 gave the saddles' heights over their two ends within 0.008 eV of this program's on average (1.0% of their mean size), and 0.04 eV at worst."], "search": "The learned potential PET-MAD relaxed 120 starts, and then 64 changes to the lowest. Some were set aside, as one of the slab's atoms left its site (27 starts); a spectator rose out of contact with the slab (15 starts); it broke up (9 starts); it bonded to a spectator (2 starts). Another learned potential relaxed the lowest again. DFT relaxed 5 of the proposed structures.", "reaction": "3 HCl(g) + SiH4(g) → SiCl3* + 3.5 H2(g)", "its_energy_eV": {"covered": {"rev-vdW-DF2": -2.5, "r²SCAN+rVV10": -2.79, "optB88-vdW": -2.71, "RPBE": -0.62, "range": "2.17 eV, 101% of their mean size (0.29 eV without RPBE)", "signs": "agree"}, "clean": {"rev-vdW-DF2": -3.73, "r²SCAN+rVV10": -3.75, "optB88-vdW": -3.83, "RPBE": -2.56}}, "rise_from_the_clean_face_eV": {"rev-vdW-DF2": 1.23, "r²SCAN+rVV10": 0.96, "optB88-vdW": 1.11, "RPBE": 1.94, "range": "0.98 eV, 75% of their mean size (0.27 eV without RPBE)", "signs": "agree"}, "in_rev-vdW-DF2": {"bonded": "Si to 1 Si; Cl to 1 Mo", "bonded_on_the_clean_face": "Si to 1 Mo; Cl to 1 Mo", "bonds_to_the_slab_Å": {"Si2–Si(s)": [2.41], "Cl4–Mo(s)": [2.57]}, "own_bonds_Å": {"Cl1–Si2": 2.04, "Si2–Cl3": 2.04, "Si2–Cl4": 2.21}, "bader_charge_e": -0.02, "bader_charges_e": {"Cl1": -0.67, "Si2": 1.94, "Cl3": -0.68, "Cl4": -0.61}, "work_function_eV": {"the_layer_alone": 6.29, "with_it": 6.06}, "wavenumbers_cm-1": "64 81 91 123 140 172 192 202 258 368 538 559", "to_the_nearest_spectators_Å": ["Cl4–F(l) 2.80", "Cl3–F(l) 2.87", "Si2–F(l) 2.87"], "structure_Å": "Cl1 0.00 0.00 3.23; Si2 0.77 1.11 1.69; Cl3 2.33 2.10 2.56; Cl4 -0.63 2.76 1.21; Si(s) 0.79 0.61 -0.67; Mo(s) -0.84 2.58 -1.34; F(l) -0.45 5.46 0.51; F(l) 3.87 2.57 0.18; F(l) -1.93 0.25 1.17"}, "doubts": ["Some of these results are doubtful; see the notes after them."], "notes_on_the_results": {"doubts": ["SiCl3*, with the layer, moves an atom of the slab by about 1.26 Å, so it doesn't simply lie on the face as that was cut."]}, "run_times": ["a search for a fragment's layers with the learned potential PET-MAD (104 atoms): 5,550 s on 16 vCPUs (AMD EPYC).", "anneals by molecular dynamics, and relaxations with a learned potential, and not DFT (92 atoms): 136 s on one shared H100.", "relaxations with a learned potential, and not DFT, 2 runs (92 to 96 atoms): 2 s each on one shared H100.", "rev-vdW-DF2 relaxation of a slab in our DFT code, 10 runs (92 to 96 atoms): 102 to 459 s each on 16 vCPUs (AMD EPYC, Intel Xeon).", "rev-vdW-DF2 single point on a slab in our DFT code, with a search for lower electronic states, 4 runs (92 to 96 atoms): 50 to 694 s each on 16 vCPUs (AMD EPYC, Intel Xeon).", "a search for a fragment's poses with the learned potential PET-MAD (76 atoms): 343 s on 16 vCPUs (AMD EPYC).", "a search for a fragment's poses among spectators with the learned potential PET-MAD (96 atoms): 1,498 s on 16 vCPUs (Intel Xeon).", "r²SCAN+rVV10 single point on a slab in our DFT code, with a search for lower electronic states, 2 runs (92 to 96 atoms): 165 to 194 s each on 16 vCPUs (AMD EPYC).", "optB88-vdW single point on a slab in our DFT code, with a search for lower electronic states, 2 runs (92 to 96 atoms): 67 to 208 s each on 16 vCPUs (AMD EPYC, Intel Xeon).", "RPBE single point on a slab in our DFT code, with a search for lower electronic states, 2 runs (92 to 96 atoms): 86 to 107 s each on 16 vCPUs (Intel Xeon).", "rev-vdW-DF2 force constants of an adsorbate by finite differences in our DFT code (96 atoms): 1,684 s on 16 vCPUs (Intel Xeon)."]}